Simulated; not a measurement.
{"formula": "Cs2RbCd2Br7", "space_group": "I4/mmm", "property": "refractive index and optical absorption", "method": {"name": "r²SCAN+rVV10 by independent particles, moved to HSE06's gap, without excitons, local fields, phonons or spin–orbit coupling", "program": "dft", "known_error": "In our tests on 54 crystals with direct gaps over 1.2 eV, it missed the refractive index measured below the gap by 3% on average, while Abbe numbers were about a quarter too high, and absorption near the edge was often only half the measured."}, "notes": ["The onsets share the error of HSE06's gap. In our tests on 31 oxides and halides of Zn, Cd, Ga, In, Ge, Sn or Sb, HSE06's gap was nearly always narrower than the measured one, by 0.55 eV on average.", "The remaining notes are on the crystal's structure and ground state.", "The gap of a halide in r²SCAN+rVV10 is typically 25 to 35% too narrow, by our tests."], "caution": "Some of these results are doubtful; see the notes after them.", "values": {"refractive_index_at_long_wavelengths": 1.83, "electronic_permittivity": 3.36, "refractive_index_at_589_nm": 1.89, "birefringence_at_long_wavelengths": 0.005, "birefringence_at_589_nm": 0.005, "abbe_number": 18, "onset_of_direct_absorption_at_1_per_μm_eV": 3.16, "onset_above_band_gap_eV": 0.45, "onset_of_direct_absorption_at_10_per_μm_eV": 4.9, "direct_absorption_at_589_nm_per_μm": 0, "efficiency_of_an_ideal_solar_cell_0.5_μm_thick_by_direct_absorption_percent": 2.5}, "structure": {"cell": {"a": 5.484, "c": 28.258}, "sites": [["Cs", "4e", 0, 0, 0.179], ["Rb", "2a", 0, 0, 0], ["Cd", "4e", 0, 0, 0.4014], ["Br", "2b", 0, 0, 0.5], ["Br", "4e", 0, 0, 0.3057], ["Br", "8g", 0, 0.5, 0.0913]], "relaxed_in": "r²SCAN+rVV10", "starting_structure": "a calculated one from the Alexandria database"}, "ground_state": {"method": "r²SCAN+rVV10", "program": "dft", "energy_above_hull_meV_per_atom": 22, "magnetic_order": "none"}, "notes_on_the_results": {"notes": ["Every transition is moved up by 0.59 eV, which makes the least direct gap 3.15 eV, as in HSE06. The band gap in HSE06 is 2.71 eV, and without phonons nothing is absorbed between the two.", "The transition across r²SCAN+rVV10's least direct gap, at Γ, is allowed: its Kane energy 2|p|²/m is 1.96 eV, as a mean over polarisations (2.9 across c and 0.00 along c). That is summed over the 2 transitions within about 0.03 eV of the lowest. Another strong transition lies only 0.11 eV higher, and isn't counted.", "Some polarisation reaches 1 per μm at 3.15 eV, and at 3.26 eV all of them do, a spread of 0.11 eV. By axis, it is first reached at 3.15 eV across c and 3.26 eV along c.", "Up to 10 eV, the mean ε₂, smoothed by 0.1 eV, has peaks of 0.67 at 3.6 eV and 4.0 at 8.7 eV.", "Sunlight (AM1.5G) offers 3.9 mA/cm² above the band gap of 2.71 eV, of which a film 500 nm thick on a mirror, with no reflection at its front, absorbs 1.1 by direct transitions. With only the radiative loss of a perfect absorber with that gap, a film's efficiency would be 2.5%. With so indirect a gap a real film also absorbs with a phonon's help, as silicon does, and could be far more efficient.", "Spin–orbit coupling, which is left out, narrows the band gap by 0.08 eV, and may move the onsets by as much."]}, "run_times": {"this_property": ["HSE06 single point with band energies (12 atoms, 25 k-points, bands at 5 k-points): 15 s on 16 vCPUs (AMD EPYC).", "r²SCAN+rVV10 single point with independent-particle optics (12 atoms, 49 k-points, 131 bands, k·p interpolation between the k-points): 74 s on 4 vCPUs (Intel Xeon).", "r²SCAN+rVV10 single point with independent-particle optics (12 atoms, 49 k-points, 1 k-point for the optics, 30 empty bands): 40 s on 4 vCPUs (Intel Xeon).", "Together these used 12 vCPU-minutes."]}}